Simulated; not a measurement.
{"material": "NiGa on β-Ga₂O₃(001)", "family": "contacts to zinc oxide and gallium oxide", "design": {"semiconductor": "beta-Ga2O3", "face": "(001)", "contact": "NiGa"}, "name": "NiGa on β-Ga₂O₃(001)", "semiconductor": "beta-Ga2O3", "semiconductor_face": "(001)", "contact": "NiGa", "contact_structure": "CsCl type", "contact_space_group": "Pm-3m", "spin": "none, so any magnetic order is left out", "terminating_element": null, "segregated_element": null, "method": "Periodic cells of alternating semiconductor and contact, each with two interfaces and its own orientation of the contact, which takes the strain. The learned potential PET-MAD chose each cell's endings and arrangement. The DFT code then relaxed all but the semiconductor's middle in r²SCAN (PAW, 480 eV). A barrier joins r²SCAN's Fermi level to the bulk's HSE06 band edges through the electrostatic potential in that middle. It and the interface energy are means of the cell's two interfaces. The interface energy is against the bulk semiconductor and the strained contact, whose strain energy is the learned potential's, at the chemical potentials given, which are in the middle of any range that is left free, and against the pure element for any added atoms. That with no reservoir has each cell at the potentials that favour it least, of those that the two crystals allow. A relaxation has settled once its forces are under 0.12 eV/Å and the next step promises under 0.03 eV, or once they are under 0.35 eV/Å and two steps have gained under 0.03 eV.", "check_against_measurements": {"summary": "This method failed its comparison with measurements on such contacts. Against published electron barriers of 28 contacts on ZnO and β-Ga₂O₃, it was 0.57 eV off (root mean square), and 0.28 eV too low on average. The difference between two contacts was 0.75 eV off, which is worse than the 0.25 eV of predicting none, as it makes barriers vary with the metal far more than measured ones do. Compounds and interface energies are unchecked. That comparison came before the search was made to favour stoichiometric faces, and a rerun of most of its cases was still worse than predicting none. The calculated gaps of ZnO and β-Ga₂O₃ are only 2.50 and 4.19 eV, against a measured 3.35 (as quoted in Allen's thesis, University of Canterbury, 2008) and 4.88 (as quoted by Mock et al., Physical Review B 96, 245205, 2017), so hole barriers are probably too low. So these values are this method's, and aren't known to be a real contact's.", "properties": {}}, "notes": ["every interface is clean and at 0 K; the search lets the outer 3 to 4 Å of each crystal mix, which for a reactive metal can take up most or all of the contact, as that may be only 11 Å thick", "the search is short and can miss the lowest arrangement, and the barriers have no image lowering or band bending", "the k-mesh is shifted to leave out the zone's centre, so states at a band's very edge aren't sampled; a negative barrier means that the Fermi level lies in the band, and its size is rough", "in choosing the cells, any more or less O than a stoichiometric face has was priced at whichever end of the semiconductor's range of chemical potentials favours it least"], "caution": "Some of these results are doubtful; see the notes after them.", "electron_barrier_eV": 1.06, "hole_barrier_eV": 3.13, "hse06_band_gap_eV": 4.19, "interface_energy_J_per_m2": 1.22, "interface_energy_with_no_reservoir_J_per_m2": 1.5, "values_are": "means over the cells", "cells_without_a_result": 0, "barrier_standard_error_eV": 0.14, "barrier_standard_error_is": "from the 0.27 eV by which such a contact's cells usually scatter", "chemical_potentials_against_the_elements_eV": {"Ga": -0.36, "O": -3.24, "Ni": -0.36}, "cells": [{"contact_face": "(100)", "contact_strains_percent": [2.5, -2.6], "area_angstrom2": 74.5, "formula": "Ga109Ni36O96", "electron_barrier_eV": 1.24, "hole_barrier_eV": 2.95, "interface_energy_J_per_m2": 1.16, "k_mesh": [4, 2, 1], "largest_force_eV_per_angstrom": 0.114, "relaxation_settled": true, "thickest_mixed_layer_angstrom": 0.0, "contact_atoms": 81, "contact_atoms_over_3.6_angstrom_from_the_semiconductors": 57, "structure_from_the_learned_potential": {"lattice_angstrom": [[-1.519, 6.128, 0.0], [-12.153, 0.0, 0.0], [-1.503, -0.084, 36.602]], "species": ["Ga", "Ga", "Ga", "Ga", "Ga", "Ga", "Ga", "Ga", "Ga", "Ni", "Ni", "Ni", "Ni", "Ni", "Ni", "Ni", "Ni", "Ni", "Ga", "Ga", "Ga", "Ga", "Ga", "Ga", "Ga", "Ga", "Ga", "O", "O", "O", "O", "Ga", "Ga", "Ga", "Ga", "O", "O", "O", "O", "Ga", "Ga", "Ga", "Ga", "O", "O", "O", "O", "O", "O", "O", "O", "Ga", "Ga", "Ga", "Ga", "O", "O", "O", "O", "Ga", "Ga", "Ga", "Ga", "O", "O", "O", "O", "O", "O", "O", "O", "Ga", "Ga", "Ga", "Ga", "O", "O", "O", "O", "Ga", "Ga", "Ga", "Ga", "O", "O", "O", "O", "O", "O", "O", "O", "Ga", "Ga", "Ga", "Ga", "O", "O", "O", "O", "Ga", "Ga", "Ga", "Ga", "O", "O", "O", "O", "O", "O", "O", "O", "Ga", "Ga", "Ga", "Ga", "O", "O", "O", "O", "Ga", "Ga", "Ga", "Ga", "O", "O", "O", "O", "O", "O", "O", "O", "Ga", "Ga", "Ga", "Ga", "O", "O", "O", "O", "Ga", "Ga", "Ga", "Ga", "O", "O", "O", "O", "O", "O", "O", "O", "Ga", "Ga", "Ga", "Ga", "O", "O", "O", "O", "Ga", "Ga", "Ga", "Ga", "O", "O", "O", "O", "O", "O", "O", "O", "Ga", "Ga", "Ga", "Ga", "O", "O", "O", "O", "Ga", "Ga", "Ga", "Ga", "O", "O", "O", "O", "Ga", "Ga", "Ga", "Ga", "Ga", "Ga", "Ga", "Ga", "Ga", "Ni", "Ni", "Ni", "Ni", "Ni", "Ni", "Ni", "Ni", "Ni", "Ga", "Ga", "Ga", "Ga", "Ga", "Ga", "Ga", "Ga", "Ga", "Ni", "Ni", "Ni", "Ni", "Ni", "Ni", "Ni", "Ni", "Ni", "Ga", "Ga", "Ga", "Ga", "Ga", "Ga", "Ga", "Ga", "Ga", "Ni", "Ni", "Ni", "Ni", "Ni", "Ni", "Ni", "Ni", "Ni"], "cartesian_positions_angstrom": [[-3.634, 5.937, -15.448], [-10.581, 1.656, -15.491], [-4.928, 0.384, -15.422], [-7.718, 0.957, -15.453], [-12.836, 5.151, -15.46], [-1.425, 2.496, -15.421], [-9.872, 4.325, -15.446], [-4.293, 3.127, -15.361], [-7.087, 3.69, -15.364], [-2.56, 4.307, -14.073], [-11.685, 3.36, -14.115], [-5.368, 4.897, -13.986], [-10.972, 5.992, -14.032], [-8.175, 5.396, -13.966], [-0.245, 0.775, -14.015], [-3.165, 1.496, -13.894], [-8.841, 2.537, -13.923], [-6.025, 1.994, -13.876], [-1.393, 2.617, -12.624], [-4.291, 3.274, -12.532], [-7.139, 3.768, -12.503], [-10.6, 1.533, -12.566], [-3.464, 5.976, -12.511], [-4.824, 0.397, -12.478], [-10.014, 4.283, -12.505], [-7.705, 0.878, -12.474], [-12.785, 5.106, -12.527], [-10.776, 0.247, -10.999], [-7.633, 0.283, -10.704], [-1.609, 0.057, -10.697], [-4.612, 0.17, -10.66], [-1.482, 3.321, -10.19], [-10.581, 3.447, -10.206], [-7.543, 3.382, -10.132], [-4.514, 3.315, -10.104], [-12.07, 2.357, -9.856], [-9.105, 2.371, -9.855], [-2.98, 2.333, -9.704], [-6.054, 2.363, -9.687], [-12.186, 0.456, -9.565], [-3.065, 0.436, -9.47], [-9.095, 0.512, -9.453], [-6.094, 0.475, -9.454], [-1.48, 4.704, -8.916], [-10.654, 4.752, -8.866], [-7.632, 4.718, -8.816], [-4.567, 4.683, -8.811], [-10.634, 0.626, -8.182], [-1.489, 0.598, -8.122], [-4.553, 0.605, -8.075], [-7.606, 0.628, -8.08], [-12.157, 4.847, -7.44], [-3.039, 4.851, -7.406], [-6.075, 4.854, -7.384], [-9.117, 4.858, -7.393], [-12.159, 2.939, -7.135], [-9.126, 2.945, -7.121], [-3.033, 2.953, -7.069], [-6.077, 2.959, -7.043], [-10.644, 1.947, -6.819], [-1.518, 1.942, -6.804], [-4.555, 1.958, -6.78], [-7.6, 1.973, -6.774], [-1.508, 5.213, -6.284], [-10.648, 5.212, -6.274], [-7.603, 5.223, -6.256], [-4.548, 5.235, -6.257], [-10.635, 1.484, -5.047], [-7.601, 1.474, -5.023], [-4.557, 1.472, -5.022], [-1.515, 1.478, -5.035], [-1.519, 4.751, -4.484], [-10.634, 4.751, -4.484], [-7.596, 4.751, -4.484], [-4.557, 4.751, -4.484], [-12.153, 3.757, -4.196], [-9.115, 3.757, -4.196], [-6.076, 3.757, -4.196], [-3.038, 3.757, -4.196], [-12.153, 1.848, -3.866], [-9.115, 1.848, -3.866], [-6.076, 1.848, -3.866], [-3.038, 1.848, -3.866], [-1.519, 6.085, -3.178], [-10.634, 6.085, -3.178], [-7.596, 6.085, -3.178], [-4.557, 6.085, -3.178], [-10.634, 2.013, -2.462], [-7.596, 2.013, -2.462], [-4.557, 2.013, -2.462], [-1.519, 2.013, -2.462], [-10.634, 0.123, -1.775], [-7.596, 0.123, -1.775], [-4.557, 0.123, -1.775], [-1.519, 0.123, -1.775], [-12.153, 4.341, -1.445], [-9.115, 4.341, -1.445], [-6.076, 4.341, -1.445], [-3.038, 4.341, -1.445], [-10.634, 3.348, -1.156], [-7.596, 3.348, -1.156], [-4.557, 3.348, -1.156], [-1.519, 3.348, -1.156], [-12.153, 0.476, -0.616], [-9.115, 0.476, -0.616], [-6.076, 0.476, -0.616], [-3.038, 0.476, -0.616], [-10.634, 2.88, 0.616], [-7.596, 2.88, 0.616], [-4.557, 2.88, 0.616], [-1.519, 2.88, 0.616], [-12.153, 0.008, 1.156], [-9.115, 0.008, 1.156], [-6.076, 0.008, 1.156], [-3.038, 0.008, 1.156], [-12.153, 5.143, 1.445], [-9.115, 5.143, 1.445], [-6.076, 5.143, 1.445], [-3.038, 5.143, 1.445], [-12.153, 3.233, 1.775], [-9.115, 3.233, 1.775], [-6.076, 3.233, 1.775], [-3.038, 3.233, 1.775], [-12.153, 1.343, 2.462], [-9.115, 1.343, 2.462], [-6.076, 1.343, 2.462], [-3.038, 1.343, 2.462], [-10.634, 3.399, 3.178], [-7.596, 3.399, 3.178], [-4.557, 3.399, 3.178], [-1.519, 3.399, 3.178], [-10.634, 1.509, 3.866], [-7.596, 1.509, 3.866], [-4.557, 1.509, 3.866], [-1.519, 1.509, 3.866], [-12.153, 5.727, 4.196], [-9.115, 5.727, 4.196], [-6.076, 5.727, 4.196], [-3.038, 5.727, 4.196], [-10.634, 4.734, 4.484], [-7.596, 4.734, 4.484], [-4.557, 4.734, 4.484], [-1.519, 4.734, 4.484], [-12.152, 1.874, 5.048], [-9.119, 1.878, 5.036], [-6.077, 1.885, 5.022], [-3.033, 1.884, 5.024], [-10.646, 4.272, 6.283], [-7.605, 4.251, 6.257], [-4.551, 4.262, 6.256], [-1.507, 4.273, 6.274], [-3.033, 1.384, 6.776], [-6.079, 1.398, 6.78], [-12.143, 1.41, 6.819], [-9.114, 1.414, 6.805], [-4.557, 0.397, 7.042], [-1.508, 0.411, 7.119], [-7.6, 0.403, 7.07], [-10.628, 0.417, 7.135], [-3.037, 4.626, 7.394], [-6.079, 4.63, 7.384], [-9.116, 4.632, 7.406], [-12.151, 4.638, 7.439], [-3.027, 2.729, 8.08], [-6.084, 2.75, 8.075], [-9.146, 2.757, 8.124], [-12.154, 2.732, 8.18], [-4.526, 4.768, 8.815], [-7.589, 4.802, 8.81], [-1.502, 4.733, 8.865], [-10.677, 4.781, 8.914], [-4.542, 2.882, 9.453], [-1.538, 2.848, 9.46], [-7.572, 2.92, 9.471], [-10.604, 2.9, 9.563], [-4.582, 0.994, 9.685], [-7.657, 1.022, 9.706], [-1.531, 0.985, 9.85], [-10.714, 0.998, 9.851], [-6.12, 0.043, 10.098], [-4.61, 6.106, 10.127], [-1.572, 6.043, 10.201], [-10.672, 6.16, 10.186], [-6.025, 3.185, 10.66], [-3.007, 3.075, 10.704], [-9.029, 3.302, 10.698], [-12.023, 3.11, 10.99], [-2.93, 2.479, 12.47], [-12.194, 1.83, 12.556], [-2.144, 5.205, 12.496], [-11.526, 4.391, 12.52], [-5.813, 2.959, 12.476], [-8.694, 3.512, 12.51], [-5.021, 5.717, 12.497], [-6.346, 0.09, 12.527], [-9.253, 0.738, 12.624], [-4.608, 1.368, 13.876], [-1.797, 0.823, 13.918], [-7.477, 1.854, 13.895], [-10.405, 2.597, 14.012], [-3.986, 4.089, 13.961], [-1.181, 3.502, 14.024], [-6.8, 4.582, 13.98], [-11.122, 0.02, 14.111], [-9.59, 5.187, 14.08], [-5.069, 5.795, 15.356], [-2.287, 5.162, 15.439], [-6.337, 0.231, 15.36], [-11.478, 4.348, 15.455], [-2.914, 2.405, 15.445], [-9.221, 0.867, 15.42], [-5.71, 2.974, 15.414], [-12.216, 1.712, 15.488], [-8.525, 3.546, 15.446], [-7.44, 1.88, 16.839], [-10.328, 2.583, 16.855], [-1.159, 3.422, 16.896], [-4.018, 4.117, 16.865], [-6.792, 4.699, 16.825], [-9.617, 5.291, 16.843], [-11.072, -0.063, 16.89], [-1.851, 0.71, 16.907], [-4.649, 1.314, 16.852], [-6.382, 0.243, 18.303], [-9.21, 0.872, 18.273], [-12.151, 1.642, 18.301], [-2.933, 2.406, 18.322], [-5.754, 3.03, 18.291], [-8.541, 3.618, 18.272], [-11.424, 4.307, 18.271], [-2.242, 5.103, 18.327], [-5.118, 5.784, 18.324], [-7.486, 1.961, 19.74], [-10.293, 2.568, 19.689], [-1.084, 3.351, 19.709], [-4.044, 4.114, 19.757], [-6.866, 4.7, 19.774], [-9.644, 5.286, 19.727], [-10.985, -0.136, 19.702], [-1.825, 0.701, 19.747], [-4.701, 1.393, 19.758]]}, "structure_relaxed_in_r2scan": {"lattice_angstrom": [[-1.519, 6.128, 0.0], [-12.153, 0.0, 0.0], [-1.501, -0.13, 36.558]], "species": ["Ga", "Ga", "Ga", "Ga", "Ga", "Ga", "Ga", "Ga", "Ga", "Ni", "Ni", "Ni", "Ni", "Ni", "Ni", "Ni", "Ni", "Ni", "Ga", "Ga", "Ga", "Ga", "Ga", "Ga", "Ga", "Ga", "Ga", "O", "O", "O", "O", "Ga", "Ga", "Ga", "Ga", "O", "O", "O", "O", "Ga", "Ga", "Ga", "Ga", "O", "O", "O", "O", "O", "O", "O", "O", "Ga", "Ga", "Ga", "Ga", "O", "O", "O", "O", "Ga", "Ga", "Ga", "Ga", "O", "O", "O", "O", "O", "O", "O", "O", "Ga", "Ga", "Ga", "Ga", "O", "O", "O", "O", "Ga", "Ga", "Ga", "Ga", "O", "O", "O", "O", "O", "O", "O", "O", "Ga", "Ga", "Ga", "Ga", "O", "O", "O", "O", "Ga", "Ga", "Ga", "Ga", "O", "O", "O", "O", "O", "O", "O", "O", "Ga", "Ga", "Ga", "Ga", "O", "O", "O", "O", "Ga", "Ga", "Ga", "Ga", "O", "O", "O", "O", "O", "O", "O", "O", "Ga", "Ga", "Ga", "Ga", "O", "O", "O", "O", "Ga", "Ga", "Ga", "Ga", "O", "O", "O", "O", "O", "O", "O", "O", "Ga", "Ga", "Ga", "Ga", "O", "O", "O", "O", "Ga", "Ga", "Ga", "Ga", "O", "O", "O", "O", "O", "O", "O", "O", "Ga", "Ga", "Ga", "Ga", "O", "O", "O", "O", "Ga", "Ga", "Ga", "Ga", "O", "O", "O", "O", "Ga", "Ga", "Ga", "Ga", "Ga", "Ga", "Ga", "Ga", "Ga", "Ni", "Ni", "Ni", "Ni", "Ni", "Ni", "Ni", "Ni", "Ni", "Ga", "Ga", "Ga", "Ga", "Ga", "Ga", "Ga", "Ga", "Ga", "Ni", "Ni", "Ni", "Ni", "Ni", "Ni", "Ni", "Ni", "Ni", "Ga", "Ga", "Ga", "Ga", "Ga", "Ga", "Ga", "Ga", "Ga", "Ni", "Ni", "Ni", "Ni", "Ni", "Ni", "Ni", "Ni", "Ni"], "cartesian_positions_angstrom": [[-3.64, 5.975, -15.429], [-10.58, 1.682, -15.47], [-4.922, 0.396, -15.396], [-7.692, 0.96, -15.436], [-12.858, 5.207, -15.444], [-1.45, 2.548, -15.402], [-9.869, 4.32, -15.421], [-4.282, 3.16, -15.324], [-7.07, 3.706, -15.326], [-2.558, 4.366, -14.035], [-11.722, 3.41, -14.107], [-5.342, 4.931, -13.946], [-10.942, 6.002, -14.028], [-8.178, 5.387, -13.939], [-0.269, 0.842, -13.986], [-3.178, 1.525, -13.866], [-8.816, 2.517, -13.919], [-6.011, 1.991, -13.857], [-1.427, 2.666, -12.62], [-4.305, 3.278, -12.521], [-7.129, 3.749, -12.505], [-10.605, 1.576, -12.585], [-3.476, 6.012, -12.504], [-4.837, 0.392, -12.464], [-9.984, 4.258, -12.515], [-7.698, 0.88, -12.467], [-12.76, 5.146, -12.584], [-10.779, 0.229, -11.002], [-7.631, 0.314, -10.681], [-1.613, 0.055, -10.681], [-4.618, 0.189, -10.636], [-1.483, 3.279, -10.178], [-10.563, 3.464, -10.219], [-7.532, 3.389, -10.143], [-4.507, 3.309, -10.113], [-12.048, 2.356, -9.854], [-9.1, 2.39, -9.806], [-2.982, 2.326, -9.643], [-6.05, 2.378, -9.635], [-12.18, 0.449, -9.579], [-3.069, 0.43, -9.464], [-9.093, 0.525, -9.451], [-6.098, 0.489, -9.444], [-1.476, 4.693, -8.908], [-10.648, 4.756, -8.849], [-7.63, 4.722, -8.796], [-4.565, 4.68, -8.789], [-10.635, 0.626, -8.173], [-1.479, 0.598, -8.11], [-4.553, 0.609, -8.053], [-7.611, 0.634, -8.059], [-12.156, 4.85, -7.455], [-3.038, 4.855, -7.418], [-6.076, 4.86, -7.393], [-9.118, 4.865, -7.402], [-12.16, 2.942, -7.115], [-9.128, 2.955, -7.082], [-3.032, 2.962, -7.03], [-6.076, 2.971, -7.003], [-10.644, 1.949, -6.827], [-1.52, 1.942, -6.808], [-4.555, 1.967, -6.781], [-7.6, 1.983, -6.776], [-1.505, 5.205, -6.276], [-10.651, 5.206, -6.265], [-7.604, 5.221, -6.245], [-4.545, 5.233, -6.246], [-10.636, 1.496, -5.04], [-7.601, 1.487, -5.012], [-4.557, 1.486, -5.011], [-1.514, 1.491, -5.025], [-1.519, 4.751, -4.484], [-10.634, 4.751, -4.484], [-7.596, 4.751, -4.484], [-4.557, 4.751, -4.484], [-12.153, 3.757, -4.196], [-9.115, 3.757, -4.196], [-6.076, 3.757, -4.196], [-3.038, 3.757, -4.196], [-12.153, 1.848, -3.866], [-9.115, 1.848, -3.866], [-6.076, 1.848, -3.866], [-3.038, 1.848, -3.866], [-1.519, 6.085, -3.178], [-10.634, 6.085, -3.178], [-7.596, 6.085, -3.178], [-4.557, 6.085, -3.178], [-10.634, 2.013, -2.462], [-7.596, 2.013, -2.462], [-4.557, 2.013, -2.462], [-1.519, 2.013, -2.462], [-10.634, 0.123, -1.775], [-7.596, 0.123, -1.775], [-4.557, 0.123, -1.775], [-1.519, 0.123, -1.775], [-12.153, 4.341, -1.445], [-9.115, 4.341, -1.445], [-6.076, 4.341, -1.445], [-3.038, 4.341, -1.445], [-10.634, 3.348, -1.156], [-7.596, 3.348, -1.156], [-4.557, 3.348, -1.156], [-1.519, 3.348, -1.156], [-12.153, 0.476, -0.616], [-9.115, 0.476, -0.616], [-6.076, 0.476, -0.616], [-3.038, 0.476, -0.616], [-10.634, 2.88, 0.616], [-7.596, 2.88, 0.616], [-4.557, 2.88, 0.616], [-1.519, 2.88, 0.616], [-12.153, 0.008, 1.156], [-9.115, 0.008, 1.156], [-6.076, 0.008, 1.156], [-3.038, 0.008, 1.156], [-12.153, 5.143, 1.445], [-9.115, 5.143, 1.445], [-6.076, 5.143, 1.445], [-3.038, 5.143, 1.445], [-12.153, 3.233, 1.775], [-9.115, 3.233, 1.775], [-6.076, 3.233, 1.775], [-3.038, 3.233, 1.775], [-12.153, 1.343, 2.462], [-9.115, 1.343, 2.462], [-6.076, 1.343, 2.462], [-3.038, 1.343, 2.462], [-10.634, 3.399, 3.178], [-7.596, 3.399, 3.178], [-4.557, 3.399, 3.178], [-1.519, 3.399, 3.178], [-10.634, 1.509, 3.866], [-7.596, 1.509, 3.866], [-4.557, 1.509, 3.866], [-1.519, 1.509, 3.866], [-12.153, 5.727, 4.196], [-9.115, 5.727, 4.196], [-6.076, 5.727, 4.196], [-3.038, 5.727, 4.196], [-10.634, 4.734, 4.484], [-7.596, 4.734, 4.484], [-4.557, 4.734, 4.484], [-1.519, 4.734, 4.484], [-12.151, 1.861, 5.04], [-9.12, 1.866, 5.025], [-6.077, 1.872, 5.011], [-3.033, 1.87, 5.013], [-10.649, 4.281, 6.277], [-7.609, 4.253, 6.246], [-4.55, 4.265, 6.245], [-1.503, 4.28, 6.266], [-3.035, 1.377, 6.777], [-6.08, 1.393, 6.782], [-12.144, 1.41, 6.828], [-9.115, 1.417, 6.809], [-4.558, 0.388, 7.004], [-1.507, 0.404, 7.083], [-7.603, 0.398, 7.033], [-10.628, 0.418, 7.118], [-3.037, 4.622, 7.403], [-6.078, 4.628, 7.394], [-9.116, 4.632, 7.419], [-12.151, 4.638, 7.455], [-3.025, 2.726, 8.06], [-6.083, 2.751, 8.055], [-9.157, 2.761, 8.111], [-12.153, 2.734, 8.174], [-4.526, 4.766, 8.797], [-7.59, 4.808, 8.791], [-1.507, 4.732, 8.85], [-10.679, 4.794, 8.909], [-4.538, 2.872, 9.446], [-1.543, 2.836, 9.452], [-7.568, 2.93, 9.467], [-10.609, 2.912, 9.581], [-4.587, 0.982, 9.636], [-7.656, 1.035, 9.648], [-1.536, 0.971, 9.806], [-10.741, 1.005, 9.857], [-6.13, 0.051, 10.114], [-4.624, 6.1, 10.144], [-1.594, 6.024, 10.22], [-10.673, 6.207, 10.18], [-6.018, 3.173, 10.638], [-3.006, 3.048, 10.682], [-9.024, 3.307, 10.683], [-12.013, 3.133, 11.002], [-2.938, 2.489, 12.47], [-12.188, 1.795, 12.586], [-2.173, 5.237, 12.517], [-11.55, 4.354, 12.585], [-5.801, 2.975, 12.466], [-8.681, 3.484, 12.506], [-5.027, 5.747, 12.507], [-6.331, 0.091, 12.523], [-9.214, 0.704, 12.624], [-4.624, 1.378, 13.86], [-1.82, 0.851, 13.921], [-7.462, 1.843, 13.868], [-10.373, 2.533, 13.989], [-3.981, 4.109, 13.941], [-1.211, 3.498, 14.03], [-6.815, 4.565, 13.949], [-11.076, -0.032, 14.109], [-9.595, 5.133, 14.039], [-5.086, 5.792, 15.329], [-2.289, 5.178, 15.423], [-6.354, 0.211, 15.327], [-11.453, 4.298, 15.447], [-2.943, 2.411, 15.439], [-9.191, 0.824, 15.405], [-5.716, 2.973, 15.398], [-12.213, 1.693, 15.474], [-8.516, 3.523, 15.432], [-7.44, 1.847, 16.802], [-10.313, 2.534, 16.801], [-1.159, 3.424, 16.869], [-4.019, 4.129, 16.821], [-6.8, 4.698, 16.775], [-9.605, 5.26, 16.824], [-11.043, -0.094, 16.861], [-1.863, 0.719, 16.856], [-4.671, 1.29, 16.803], [-6.381, 0.226, 18.3], [-9.19, 0.849, 18.273], [-12.147, 1.623, 18.282], [-2.949, 2.395, 18.288], [-5.757, 3.016, 18.261], [-8.532, 3.59, 18.262], [-11.402, 4.262, 18.262], [-2.257, 5.111, 18.3], [-5.125, 5.78, 18.3], [-7.466, 1.952, 19.758], [-10.274, 2.523, 19.706], [-1.101, 3.342, 19.701], [-4.05, 4.111, 19.738], [-6.858, 4.672, 19.787], [-9.64, 5.24, 19.74], [-10.979, -0.178, 19.694], [-1.828, 0.712, 19.761], [-4.699, 1.394, 19.759]]}}, {"contact_face": "(100)", "contact_strains_percent": [4.2, -4.1], "area_angstrom2": 74.5, "formula": "Ga108Ni36O96", "electron_barrier_eV": 0.88, "hole_barrier_eV": 3.31, "interface_energy_J_per_m2": 1.3, "rough_electron_barriers_at_the_semiconductors_upper_and_lower_faces_from_the_field_in_its_middle_eV": [1.07, 0.68], "k_mesh": [4, 2, 1], "largest_force_eV_per_angstrom": 0.095, "relaxation_settled": true, "thickest_mixed_layer_angstrom": 0.0, "contact_atoms": 80, "contact_atoms_over_3.6_angstrom_from_the_semiconductors": 56, "structure_from_the_learned_potential": {"lattice_angstrom": [[-1.519, 6.128, 0.0], [-12.153, 0.0, 0.0], [-0.216, -2.414, 36.422]], "species": ["Ga", "Ga", "Ga", "Ga", "Ga", "Ga", "Ga", "Ga", "Ga", "Ni", "Ni", "Ni", "Ni", "Ni", "Ni", "Ni", "Ni", "Ni", "Ga", "Ga", "Ga", "Ga", "Ga", "Ga", "Ga", "Ga", "O", "O", "O", "O", "O", "Ga", "Ga", "Ga", "Ga", "O", "O", "O", "Ga", "Ga", "Ga", "Ga", "O", "O", "O", "O", "O", "O", "O", "O", "Ga", "Ga", "Ga", "Ga", "O", "O", "O", "O", "Ga", "Ga", "Ga", "Ga", "O", "O", "O", "O", "O", "O", "O", "O", "Ga", "Ga", "Ga", "Ga", "O", "O", "O", "O", "Ga", "Ga", "Ga", "Ga", "O", "O", "O", "O", "O", "O", "O", "O", "Ga", "Ga", "Ga", "Ga", "O", "O", "O", "O", "Ga", "Ga", "Ga", "Ga", "O", "O", "O", "O", "O", "O", "O", "O", "Ga", "Ga", "Ga", "Ga", "O", "O", "O", "O", "Ga", "Ga", "Ga", "Ga", "O", "O", "O", "O", "O", "O", "O", "O", "Ga", "Ga", "Ga", "Ga", "O", "O", "O", "O", "Ga", "Ga", "Ga", "Ga", "O", "O", "O", "O", "O", "O", "O", "O", "Ga", "Ga", "Ga", "Ga", "O", "O", "O", "O", "Ga", "Ga", "Ga", "Ga", "O", "O", "O", "O", "O", "O", "O", "O", "Ga", "Ga", "Ga", "Ga", "O", "O", "O", "Ga", "Ga", "O", "Ga", "Ga", "O", "O", "O", "O", "Ga", "Ga", "Ga", "Ga", "Ga", "Ga", "Ga", "Ga", "Ga", "Ni", "Ni", "Ni", "Ni", "Ni", "Ni", "Ni", "Ni", "Ni", "Ga", "Ga", "Ga", "Ga", "Ga", "Ga", "Ga", "Ga", "Ga", "Ni", "Ni", "Ni", "Ni", "Ni", "Ni", "Ni", "Ni", "Ni", "Ga", "Ga", "Ga", "Ga", "Ga", "Ga", "Ga", "Ga", "Ga", "Ni", "Ni", "Ni", "Ni", "Ni", "Ni", "Ni", "Ni", "Ni"], "cartesian_positions_angstrom": [[-5.715, 5.926, -15.474], [-5.998, 1.807, -15.402], [-9.688, 5.782, -15.328], [-10.014, 1.851, -15.278], [-7.933, 3.766, -15.3], [-3.76, 3.883, -15.286], [-1.911, 1.967, -15.167], [-1.642, 5.747, -15.091], [-11.883, 3.786, -15.002], [-3.835, 5.946, -14.033], [-11.616, 5.969, -13.952], [-5.854, 3.899, -14.03], [-12.026, 1.632, -13.89], [-7.619, 5.925, -13.94], [-7.996, 1.647, -13.858], [-4.045, 1.84, -13.892], [-1.471, 3.315, -12.816], [-10.839, 3.792, -12.682], [-8.026, 3.8, -12.625], [-3.75, 3.984, -12.505], [-5.73, 5.886, -12.472], [-6.007, 1.958, -12.467], [-9.574, 5.818, -12.41], [-10.145, 1.633, -12.353], [-1.534, 1.071, -12.249], [-12.581, 5.167, -11.98], [-10.651, 0.376, -10.725], [-4.499, 0.022, -10.663], [-1.494, 0.227, -10.625], [-7.652, 0.141, -10.639], [-6.03, 2.3, -10.338], [-10.67, 3.43, -10.283], [-1.538, 3.383, -10.277], [-7.639, 3.412, -10.249], [-4.473, 3.461, -10.223], [-9.143, 2.384, -9.84], [-3.031, 2.362, -9.788], [-12.173, 2.429, -9.756], [-6.066, 0.396, -9.547], [-3.036, 0.475, -9.44], [-9.099, 0.506, -9.408], [-12.179, 0.557, -9.388], [-1.518, 4.733, -8.899], [-10.656, 4.716, -8.865], [-7.581, 4.655, -8.846], [-4.56, 4.686, -8.806], [-4.593, 0.628, -8.141], [-7.552, 0.627, -8.12], [-10.63, 0.63, -8.092], [-1.536, 0.617, -8.05], [-12.157, 4.825, -7.444], [-9.117, 4.831, -7.424], [-3.039, 4.839, -7.408], [-6.077, 4.838, -7.419], [-6.075, 2.913, -7.227], [-9.11, 2.931, -7.114], [-3.045, 2.944, -7.086], [-12.154, 2.941, -7.073], [-4.562, 1.951, -6.804], [-7.586, 1.955, -6.794], [-10.633, 1.964, -6.775], [-1.526, 1.971, -6.765], [-1.513, 5.195, -6.279], [-10.629, 5.204, -6.282], [-7.593, 5.189, -6.278], [-4.574, 5.207, -6.266], [-10.63, 1.471, -5.024], [-7.589, 1.485, -5.036], [-4.566, 1.485, -5.042], [-1.522, 1.468, -5.017], [-1.519, 4.751, -4.484], [-10.634, 4.751, -4.484], [-7.596, 4.751, -4.484], [-4.557, 4.751, -4.484], [-12.153, 3.757, -4.196], [-9.115, 3.757, -4.196], [-6.076, 3.757, -4.196], [-3.038, 3.757, -4.196], [-12.153, 1.848, -3.866], [-9.115, 1.848, -3.866], [-6.076, 1.848, -3.866], [-3.038, 1.848, -3.866], [-1.519, 6.085, -3.178], [-10.634, 6.085, -3.178], [-7.596, 6.085, -3.178], [-4.557, 6.085, -3.178], [-10.634, 2.013, -2.462], [-7.596, 2.013, -2.462], [-4.557, 2.013, -2.462], [-1.519, 2.013, -2.462], [-10.634, 0.123, -1.775], [-7.596, 0.123, -1.775], [-4.557, 0.123, -1.775], [-1.519, 0.123, -1.775], [-12.153, 4.341, -1.445], [-9.115, 4.341, -1.445], [-6.076, 4.341, -1.445], [-3.038, 4.341, -1.445], [-10.634, 3.348, -1.156], [-7.596, 3.348, -1.156], [-4.557, 3.348, -1.156], [-1.519, 3.348, -1.156], [-12.153, 0.476, -0.616], [-9.115, 0.476, -0.616], [-6.076, 0.476, -0.616], [-3.038, 0.476, -0.616], [-10.634, 2.88, 0.616], [-7.596, 2.88, 0.616], [-4.557, 2.88, 0.616], [-1.519, 2.88, 0.616], [-12.153, 0.008, 1.156], [-9.115, 0.008, 1.156], [-6.076, 0.008, 1.156], [-3.038, 0.008, 1.156], [-12.153, 5.143, 1.445], [-9.115, 5.143, 1.445], [-6.076, 5.143, 1.445], [-3.038, 5.143, 1.445], [-12.153, 3.233, 1.775], [-9.115, 3.233, 1.775], [-6.076, 3.233, 1.775], [-3.038, 3.233, 1.775], [-12.153, 1.343, 2.462], [-9.115, 1.343, 2.462], [-6.076, 1.343, 2.462], [-3.038, 1.343, 2.462], [-10.634, 3.399, 3.178], [-7.596, 3.399, 3.178], [-4.557, 3.399, 3.178], [-1.519, 3.399, 3.178], [-10.634, 1.509, 3.866], [-7.596, 1.509, 3.866], [-4.557, 1.509, 3.866], [-1.519, 1.509, 3.866], [-12.153, 5.727, 4.196], [-9.115, 5.727, 4.196], [-6.076, 5.727, 4.196], [-3.038, 5.727, 4.196], [-10.634, 4.734, 4.484], [-7.596, 4.734, 4.484], [-4.557, 4.734, 4.484], [-1.519, 4.734, 4.484], [-12.153, 1.887, 5.018], [-9.104, 1.88, 5.035], [-6.079, 1.86, 5.055], [-3.045, 1.88, 5.026], [-10.616, 4.271, 6.258], [-7.592, 4.294, 6.283], [-4.573, 4.272, 6.273], [-1.528, 4.276, 6.27], [-12.15, 1.381, 6.768], [-3.044, 1.397, 6.78], [-9.104, 1.414, 6.796], [-6.077, 1.419, 6.83], [-1.523, 0.406, 7.064], [-10.621, 0.414, 7.059], [-4.56, 0.434, 7.18], [-7.595, 0.445, 7.221], [-9.113, 4.646, 7.415], [-12.154, 4.649, 7.394], [-3.04, 4.641, 7.421], [-6.078, 4.642, 7.434], [-12.145, 2.74, 8.046], [-3.058, 2.729, 8.097], [-9.077, 2.733, 8.133], [-6.103, 2.731, 8.183], [-10.633, 4.787, 8.778], [-4.563, 4.79, 8.826], [-7.617, 4.839, 8.866], [-1.483, 4.77, 8.866], [-1.492, 2.829, 9.396], [-10.647, 2.865, 9.424], [-4.529, 2.921, 9.529], [-7.612, 2.964, 9.571], [-10.662, 0.978, 9.742], [-1.487, 0.932, 9.736], [-4.567, 1.036, 10.06], [-10.711, 6.053, 10.134], [-4.529, 6.106, 10.165], [-7.658, 1.072, 10.294], [-7.601, 6.062, 10.291], [-1.515, 6.055, 10.264], [-9.217, 3.32, 10.666], [-2.918, 3.173, 10.652], [-12.157, 3.028, 10.668], [-6.039, 3.324, 10.706], [-12.069, 1.972, 12.219], [-2.161, 3.623, 12.304], [-11.502, 5.415, 12.338], [-9.669, 3.453, 12.463], [-3.938, 5.584, 12.499], [-5.91, 3.404, 12.547], [-7.674, 5.429, 12.637], [-7.982, 1.281, 12.586], [-4.036, 1.388, 12.704], [-1.575, 5.872, 12.81], [-10.127, 1.431, 13.754], [-1.857, 1.698, 13.777], [-11.908, 3.574, 13.946], [-3.938, 3.51, 14.006], [-6.017, 1.403, 14.045], [-7.844, 3.362, 14.043], [-9.723, 5.371, 14.055], [-5.769, 5.412, 14.167], [-3.554, 5.673, 15.236], [-11.868, 5.56, 15.25], [-12.111, 1.398, 15.239], [-1.809, 3.609, 15.289], [-9.937, 3.353, 15.401], [-8.111, 1.321, 15.433], [-3.951, 1.47, 15.442], [-7.754, 5.461, 15.495], [-5.875, 3.428, 15.536], [-5.639, 5.581, 16.86], [-3.755, 3.624, 16.786], [-1.917, 1.512, 16.771], [-9.831, 5.394, 16.824], [-7.943, 3.37, 16.877], [-6.038, 1.391, 16.888], [-1.646, 5.555, 16.853], [-11.992, 3.484, 16.711], [-10.177, 1.324, 16.808], [-3.954, 1.548, 18.234], [-3.616, 5.597, 18.271], [-1.782, 3.527, 18.283], [-8.118, 1.327, 18.219], [-7.718, 5.453, 18.254], [-5.824, 3.515, 18.255], [-12.13, 1.453, 18.263], [-11.828, 5.412, 18.291], [-10.034, 3.392, 18.248], [-5.604, 5.635, 19.654], [-3.782, 3.569, 19.733], [-1.952, 1.499, 19.692], [-9.77, 5.458, 19.649], [-7.976, 3.371, 19.61], [-6.063, 1.411, 19.6], [-1.65, 5.569, 19.772], [-12.021, 3.342, 19.832], [-10.121, 1.36, 19.632]]}, "structure_relaxed_in_r2scan": {"lattice_angstrom": [[-1.519, 6.128, 0.0], [-12.153, 0.0, 0.0], [-0.216, -2.457, 36.481]], "species": ["Ga", "Ga", "Ga", "Ga", "Ga", "Ga", "Ga", "Ga", "Ga", "Ni", "Ni", "Ni", "Ni", "Ni", "Ni", "Ni", "Ni", "Ni", "Ga", "Ga", "Ga", "Ga", "Ga", "Ga", "Ga", "Ga", "O", "O", "O", "O", "O", "Ga", "Ga", "Ga", "Ga", "O", "O", "O", "Ga", "Ga", "Ga", "Ga", "O", "O", "O", "O", "O", "O", "O", "O", "Ga", "Ga", "Ga", "Ga", "O", "O", "O", "O", "Ga", "Ga", "Ga", "Ga", "O", "O", "O", "O", "O", "O", "O", "O", "Ga", "Ga", "Ga", "Ga", "O", "O", "O", "O", "Ga", "Ga", "Ga", "Ga", "O", "O", "O", "O", "O", "O", "O", "O", "Ga", "Ga", "Ga", "Ga", "O", "O", "O", "O", "Ga", "Ga", "Ga", "Ga", "O", "O", "O", "O", "O", "O", "O", "O", "Ga", "Ga", "Ga", "Ga", "O", "O", "O", "O", "Ga", "Ga", "Ga", "Ga", "O", "O", "O", "O", "O", "O", "O", "O", "Ga", "Ga", "Ga", "Ga", "O", "O", "O", "O", "Ga", "Ga", "Ga", "Ga", "O", "O", "O", "O", "O", "O", "O", "O", "Ga", "Ga", "Ga", "Ga", "O", "O", "O", "O", "Ga", "Ga", "Ga", "Ga", "O", "O", "O", "O", "O", "O", "O", "O", "Ga", "Ga", "Ga", "Ga", "O", "O", "O", "Ga", "Ga", "O", "Ga", "Ga", "O", "O", "O", "O", "Ga", "Ga", "Ga", "Ga", "Ga", "Ga", "Ga", "Ga", "Ga", "Ni", "Ni", "Ni", "Ni", "Ni", "Ni", "Ni", "Ni", "Ni", "Ga", "Ga", "Ga", "Ga", "Ga", "Ga", "Ga", "Ga", "Ga", "Ni", "Ni", "Ni", "Ni", "Ni", "Ni", "Ni", "Ni", "Ni", "Ga", "Ga", "Ga", "Ga", "Ga", "Ga", "Ga", "Ga", "Ga", "Ni", "Ni", "Ni", "Ni", "Ni", "Ni", "Ni", "Ni", "Ni"], "cartesian_positions_angstrom": [[-5.713, 6.015, -15.509], [-6.034, 1.874, -15.441], [-9.721, 5.844, -15.35], [-10.06, 1.852, -15.277], [-7.979, 3.822, -15.311], [-3.79, 3.957, -15.302], [-1.947, 2.026, -15.15], [-1.664, 5.754, -15.021], [-11.903, 3.81, -14.968], [-3.883, 5.993, -13.996], [-11.615, 5.958, -13.895], [-5.892, 3.974, -14.09], [-12.05, 1.653, -13.886], [-7.627, 6.01, -13.96], [-8.086, 1.712, -13.886], [-4.089, 1.897, -13.941], [-1.546, 3.295, -12.86], [-10.702, 3.753, -12.711], [-8.006, 3.856, -12.631], [-3.83, 4.001, -12.531], [-5.759, 5.951, -12.489], [-6.063, 2.013, -12.563], [-9.54, 5.877, -12.438], [-10.259, 1.562, -12.302], [-1.48, 1.037, -12.239], [-12.461, 5.013, -11.926], [-10.653, 0.328, -10.701], [-4.49, 0.036, -10.663], [-1.474, 0.234, -10.596], [-7.663, 0.133, -10.634], [-6.035, 2.3, -10.291], [-10.65, 3.413, -10.276], [-1.536, 3.374, -10.258], [-7.632, 3.414, -10.268], [-4.478, 3.463, -10.249], [-9.126, 2.382, -9.811], [-3.029, 2.364, -9.786], [-12.161, 2.416, -9.76], [-6.064, 0.411, -9.565], [-3.034, 0.475, -9.445], [-9.089, 0.503, -9.404], [-12.168, 0.549, -9.373], [-1.512, 4.723, -8.863], [-10.651, 4.708, -8.845], [-7.581, 4.665, -8.842], [-4.549, 4.685, -8.8], [-4.582, 0.63, -8.135], [-7.555, 0.629, -8.108], [-10.625, 0.633, -8.076], [-1.528, 0.621, -8.038], [-12.151, 4.831, -7.44], [-9.109, 4.84, -7.435], [-3.039, 4.842, -7.414], [-6.076, 4.846, -7.434], [-6.073, 2.921, -7.2], [-9.106, 2.942, -7.087], [-3.041, 2.947, -7.07], [-12.152, 2.945, -7.058], [-4.559, 1.953, -6.81], [-7.585, 1.96, -6.797], [-10.628, 1.974, -6.775], [-1.523, 1.975, -6.765], [-1.513, 5.191, -6.269], [-10.625, 5.2, -6.272], [-7.588, 5.188, -6.271], [-4.573, 5.202, -6.26], [-10.631, 1.484, -5.017], [-7.59, 1.497, -5.03], [-4.564, 1.498, -5.036], [-1.52, 1.481, -5.01], [-1.519, 4.751, -4.484], [-10.634, 4.751, -4.484], [-7.596, 4.751, -4.484], [-4.557, 4.751, -4.484], [-12.153, 3.757, -4.196], [-9.115, 3.757, -4.196], [-6.076, 3.757, -4.196], [-3.038, 3.757, -4.196], [-12.153, 1.848, -3.866], [-9.115, 1.848, -3.866], [-6.076, 1.848, -3.866], [-3.038, 1.848, -3.866], [-1.519, 6.085, -3.178], [-10.634, 6.085, -3.178], [-7.596, 6.085, -3.178], [-4.557, 6.085, -3.178], [-10.634, 2.013, -2.462], [-7.596, 2.013, -2.462], [-4.557, 2.013, -2.462], [-1.519, 2.013, -2.462], [-10.634, 0.123, -1.775], [-7.596, 0.123, -1.775], [-4.557, 0.123, -1.775], [-1.519, 0.123, -1.775], [-12.153, 4.341, -1.445], [-9.115, 4.341, -1.445], [-6.076, 4.341, -1.445], [-3.038, 4.341, -1.445], [-10.634, 3.348, -1.156], [-7.596, 3.348, -1.156], [-4.557, 3.348, -1.156], [-1.519, 3.348, -1.156], [-12.153, 0.476, -0.616], [-9.115, 0.476, -0.616], [-6.076, 0.476, -0.616], [-3.038, 0.476, -0.616], [-10.634, 2.88, 0.616], [-7.596, 2.88, 0.616], [-4.557, 2.88, 0.616], [-1.519, 2.88, 0.616], [-12.153, 0.008, 1.156], [-9.115, 0.008, 1.156], [-6.076, 0.008, 1.156], [-3.038, 0.008, 1.156], [-12.153, 5.143, 1.445], [-9.115, 5.143, 1.445], [-6.076, 5.143, 1.445], [-3.038, 5.143, 1.445], [-12.153, 3.233, 1.775], [-9.115, 3.233, 1.775], [-6.076, 3.233, 1.775], [-3.038, 3.233, 1.775], [-12.153, 1.343, 2.462], [-9.115, 1.343, 2.462], [-6.076, 1.343, 2.462], [-3.038, 1.343, 2.462], [-10.634, 3.399, 3.178], [-7.596, 3.399, 3.178], [-4.557, 3.399, 3.178], [-1.519, 3.399, 3.178], [-10.634, 1.509, 3.866], [-7.596, 1.509, 3.866], [-4.557, 1.509, 3.866], [-1.519, 1.509, 3.866], [-12.153, 5.727, 4.196], [-9.115, 5.727, 4.196], [-6.076, 5.727, 4.196], [-3.038, 5.727, 4.196], [-10.634, 4.734, 4.484], [-7.596, 4.734, 4.484], [-4.557, 4.734, 4.484], [-1.519, 4.734, 4.484], [-12.155, 1.865, 5.009], [-9.107, 1.863, 5.02], [-6.074, 1.848, 5.041], [-3.042, 1.858, 5.022], [-10.613, 4.252, 6.241], [-7.58, 4.275, 6.267], [-4.564, 4.268, 6.265], [-1.525, 4.269, 6.259], [-12.146, 1.355, 6.764], [-3.039, 1.37, 6.784], [-9.1, 1.39, 6.789], [-6.07, 1.398, 6.824], [-1.518, 0.382, 7.055], [-10.617, 0.387, 7.027], [-4.556, 0.405, 7.147], [-7.587, 0.408, 7.135], [-9.102, 4.618, 7.412], [-12.145, 4.622, 7.393], [-3.034, 4.616, 7.432], [-6.07, 4.614, 7.447], [-12.146, 2.717, 8.027], [-3.043, 2.704, 8.088], [-9.081, 2.72, 8.1], [-6.074, 2.715, 8.158], [-10.632, 4.762, 8.752], [-4.542, 4.765, 8.83], [-7.592, 4.799, 8.852], [-1.476, 4.751, 8.846], [-1.483, 2.804, 9.388], [-10.631, 2.852, 9.409], [-4.522, 2.886, 9.537], [-7.596, 2.916, 9.552], [-10.646, 0.966, 9.705], [-1.474, 0.91, 9.748], [-4.548, 0.997, 10.015], [-10.673, 6.061, 10.106], [-4.514, 6.075, 10.195], [-7.623, 1.02, 10.009], [-7.608, 6.066, 10.27], [-1.483, 6.047, 10.247], [-9.197, 3.285, 10.649], [-2.905, 3.155, 10.636], [-12.144, 3.017, 10.634], [-6.038, 3.268, 10.718], [-12.086, 1.985, 12.192], [-2.24, 3.646, 12.312], [-11.444, 5.456, 12.305], [-9.626, 3.433, 12.454], [-3.932, 5.642, 12.538], [-5.948, 3.458, 12.558], [-7.718, 5.537, 12.656], [-8.007, 1.293, 12.878], [-4.022, 1.426, 12.859], [-1.526, 5.876, 12.834], [-10.23, 1.456, 13.72], [-1.808, 1.729, 13.774], [-11.96, 3.616, 13.911], [-3.999, 3.573, 14.015], [-5.987, 1.52, 14.175], [-7.83, 3.438, 14.1], [-9.776, 5.269, 14.096], [-5.838, 5.441, 14.198], [-3.604, 5.721, 15.258], [-11.913, 5.601, 15.226], [-12.114, 1.447, 15.276], [-1.846, 3.638, 15.286], [-9.974, 3.295, 15.436], [-8.139, 1.34, 15.529], [-3.962, 1.542, 15.534], [-7.807, 5.509, 15.543], [-5.902, 3.501, 15.624], [-5.677, 5.642, 16.916], [-3.756, 3.716, 16.777], [-1.901, 1.551, 16.767], [-9.924, 5.346, 16.807], [-7.993, 3.393, 16.955], [-6.044, 1.449, 16.962], [-1.661, 5.58, 16.858], [-12.034, 3.554, 16.67], [-10.211, 1.303, 16.903], [-3.937, 1.632, 18.302], [-3.623, 5.635, 18.312], [-1.798, 3.541, 18.326], [-8.161, 1.332, 18.282], [-7.774, 5.473, 18.294], [-5.826, 3.564, 18.319], [-12.172, 1.484, 18.313], [-11.875, 5.398, 18.353], [-10.091, 3.394, 18.318], [-5.62, 5.702, 19.675], [-3.74, 3.651, 19.871], [-1.96, 1.509, 19.794], [-9.814, 5.475, 19.712], [-8.0, 3.382, 19.705], [-6.095, 1.443, 19.648], [-1.682, 5.562, 19.849], [-12.08, 3.316, 19.968], [-10.19, 1.349, 19.71]]}}, {"contact_face": "(100)", "contact_strains_percent": [3.5, -6.9], "area_angstrom2": 55.9, "formula": "Ga83Ni28O72", "electron_barrier_eV": 0.9, "hole_barrier_eV": 3.28, "interface_energy_J_per_m2": 1.16, "rough_electron_barriers_at_the_semiconductors_upper_and_lower_faces_from_the_field_in_its_middle_eV": [1.0, 0.81], "k_mesh": [4, 4, 1], "largest_force_eV_per_angstrom": 0.064, "relaxation_settled": true, "thickest_mixed_layer_angstrom": 0.0, "contact_atoms": 63, "contact_atoms_over_3.6_angstrom_from_the_semiconductors": 45, "structure_from_the_learned_potential": {"lattice_angstrom": [[-1.519, 6.128, 0.0], [-9.115, 0.0, 0.0], [3.96, -2.356, 36.969]], "species": ["Ga", "Ga", "Ga", "Ga", "Ga", "Ga", "Ga", "Ni", "Ni", "Ni", "Ni", "Ni", "Ni", "Ni", "Ga", "Ga", "Ga", "Ga", "Ga", "Ga", "Ga", "O", "O", "O", "Ga", "Ga", "Ga", "O", "O", "O", "Ga", "Ga", "Ga", "O", "O", "O", "O", "O", "O", "Ga", "Ga", "Ga", "O", "O", "O", "Ga", "Ga", "Ga", "O", "O", "O", "O", "O", "O", "Ga", "Ga", "Ga", "O", "O", "O", "Ga", "Ga", "Ga", "O", "O", "O", "O", "O", "O", "Ga", "Ga", "Ga", "O", "O", "O", "Ga", "Ga", "Ga", "O", "O", "O", "O", "O", "O", "Ga", "Ga", "Ga", "O", "O", "O", "Ga", "Ga", "Ga", "O", "O", "O", "O", "O", "O", "Ga", "Ga", "Ga", "O", "O", "O", "Ga", "Ga", "Ga", "O", "O", "O", "O", "O", "O", "Ga", "Ga", "Ga", "O", "O", "O", "Ga", "Ga", "Ga", "O", "O", "O", "O", "O", "O", "Ga", "Ga", "Ga", "O", "O", "O", "Ga", "Ga", "Ga", "O", "O", "O", "Ga", "Ga", "Ga", "Ga", "Ga", "Ga", "Ga", "Ni", "Ni", "Ni", "Ni", "Ni", "Ni", "Ni", "Ga", "Ga", "Ga", "Ga", "Ga", "Ga", "Ga", "Ni", "Ni", "Ni", "Ni", "Ni", "Ni", "Ni", "Ga", "Ga", "Ga", "Ga", "Ga", "Ga", "Ga", "Ni", "Ni", "Ni", "Ni", "Ni", "Ni", "Ni"], "cartesian_positions_angstrom": [[-4.506, 1.536, -15.555], [-9.638, 6.059, -15.509], [-1.743, 0.711, -15.504], [-6.73, 5.086, -15.531], [-3.848, 4.168, -15.515], [-7.46, 2.519, -15.501], [-1.163, 3.363, -15.462], [-5.595, 3.264, -14.161], [-8.586, 4.382, -14.088], [-4.957, 5.857, -14.012], [-6.266, 0.742, -14.023], [-2.214, 5.147, -13.958], [-2.833, 2.358, -13.929], [-9.192, 1.681, -13.919], [-7.416, 2.645, -12.644], [-1.163, 3.471, -12.528], [-3.997, 4.134, -12.51], [-9.499, 6.095, -12.511], [-4.54, 1.466, -12.523], [-1.71, 0.678, -12.474], [-6.716, 5.068, -12.486], [-4.678, 0.241, -10.942], [-7.669, 0.091, -10.685], [-1.563, 0.237, -10.678], [-7.55, 3.34, -10.185], [-4.5, 3.421, -10.176], [-1.467, 3.343, -10.121], [-6.005, 2.357, -9.831], [-3.028, 2.353, -9.797], [-9.054, 2.355, -9.713], [-6.109, 0.463, -9.536], [-9.131, 0.458, -9.465], [-3.031, 0.489, -9.445], [-7.565, 4.708, -8.897], [-4.578, 4.737, -8.848], [-1.542, 4.694, -8.815], [-4.562, 0.619, -8.158], [-7.577, 0.604, -8.109], [-1.516, 0.62, -8.079], [-6.08, 4.845, -7.425], [-9.115, 4.854, -7.405], [-3.036, 4.854, -7.387], [-6.081, 2.94, -7.12], [-3.046, 2.946, -7.099], [-9.112, 2.957, -7.072], [-4.565, 1.948, -6.808], [-7.597, 1.95, -6.796], [-1.52, 1.969, -6.777], [-1.515, 5.226, -6.259], [-7.588, 5.215, -6.279], [-4.567, 5.216, -6.27], [-7.594, 1.476, -5.032], [-4.56, 1.479, -5.041], [-1.521, 1.475, -5.024], [-1.519, 4.751, -4.484], [-7.596, 4.751, -4.484], [-4.557, 4.751, -4.484], [-9.115, 3.757, -4.196], [-6.076, 3.757, -4.196], [-3.038, 3.757, -4.196], [-9.115, 1.848, -3.866], [-6.076, 1.848, -3.866], [-3.038, 1.848, -3.866], [-1.519, 6.085, -3.178], [-7.596, 6.085, -3.178], [-4.557, 6.085, -3.178], [-7.596, 2.013, -2.462], [-4.557, 2.013, -2.462], [-1.519, 2.013, -2.462], [-7.596, 0.123, -1.775], [-4.557, 0.123, -1.775], [-1.519, 0.123, -1.775], [-9.115, 4.341, -1.445], [-6.076, 4.341, -1.445], [-3.038, 4.341, -1.445], [-7.596, 3.348, -1.156], [-4.557, 3.348, -1.156], [-1.519, 3.348, -1.156], [-9.115, 0.476, -0.616], [-6.076, 0.476, -0.616], [-3.038, 0.476, -0.616], [-7.596, 2.88, 0.616], [-4.557, 2.88, 0.616], [-1.519, 2.88, 0.616], [-9.115, 0.008, 1.156], [-6.076, 0.008, 1.156], [-3.038, 0.008, 1.156], [-9.115, 5.143, 1.445], [-6.076, 5.143, 1.445], [-3.038, 5.143, 1.445], [-9.115, 3.233, 1.775], [-6.076, 3.233, 1.775], [-3.038, 3.233, 1.775], [-9.115, 1.343, 2.462], [-6.076, 1.343, 2.462], [-3.038, 1.343, 2.462], [-7.596, 3.399, 3.178], [-4.557, 3.399, 3.178], [-1.519, 3.399, 3.178], [-7.596, 1.509, 3.866], [-4.557, 1.509, 3.866], [-1.519, 1.509, 3.866], [-9.115, 5.727, 4.196], [-6.076, 5.727, 4.196], [-3.038, 5.727, 4.196], [-7.596, 4.734, 4.484], [-4.557, 4.734, 4.484], [-1.519, 4.734, 4.484], [-9.112, 1.881, 5.037], [-6.078, 1.879, 5.034], [-3.037, 1.883, 5.024], [-7.601, 4.274, 6.278], [-4.563, 4.26, 6.26], [-1.512, 4.267, 6.268], [-3.035, 1.395, 6.78], [-9.108, 1.409, 6.803], [-6.074, 1.408, 6.8], [-1.511, 0.409, 7.086], [-4.557, 0.405, 7.078], [-7.591, 0.417, 7.12], [-3.041, 4.63, 7.388], [-6.076, 4.635, 7.406], [-9.114, 4.638, 7.42], [-3.045, 2.74, 8.084], [-6.094, 2.754, 8.114], [-9.108, 2.74, 8.144], [-4.541, 4.795, 8.817], [-1.501, 4.754, 8.841], [-7.627, 4.777, 8.892], [-1.512, 2.878, 9.46], [-4.543, 2.901, 9.47], [-7.566, 2.894, 9.527], [-1.539, 1.004, 9.772], [-4.633, 1.002, 9.738], [-7.655, 1.001, 9.84], [-4.611, 6.151, 10.112], [-1.578, 6.08, 10.156], [-7.647, 6.126, 10.198], [-2.998, 3.134, 10.675], [-6.006, 3.29, 10.692], [-9.034, 3.104, 10.884], [-9.121, 1.994, 12.492], [-2.832, 2.755, 12.475], [-2.064, 5.429, 12.498], [-5.678, 3.487, 12.51], [-8.447, 4.54, 12.48], [-3.374, -0.033, 12.53], [-6.243, 0.826, 12.677], [-1.693, 1.086, 13.915], [-4.449, 1.758, 13.94], [-1.092, 3.73, 13.99], [-3.841, 4.412, 13.962], [-7.422, 2.754, 14.015], [-8.091, 0.235, 14.146], [-6.576, 5.213, 14.123], [-3.353, 0.084, 15.472], [-6.211, 0.947, 15.504], [-2.204, 5.408, 15.506], [-8.458, 4.521, 15.525], [-2.774, 2.737, 15.5], [-5.535, 3.518, 15.51], [-9.157, 1.933, 15.554], [-1.11, 3.664, 17.017], [-3.854, 4.477, 17.014], [-6.612, 5.316, 16.951], [-8.039, 0.149, 16.976], [-1.746, 1.013, 17.048], [-4.461, 1.813, 16.977], [-7.326, 2.73, 16.956], [-9.072, 1.864, 18.469], [-2.81, 2.743, 18.542], [-5.604, 3.613, 18.477], [-8.404, 4.489, 18.428], [-2.139, 5.368, 18.514], [-3.453, 0.115, 18.528], [-6.24, 0.987, 18.427], [-0.986, 3.572, 19.959], [-3.905, 4.515, 20.013], [-6.744, 5.415, 19.976], [-7.933, 0.086, 19.93], [-1.676, 0.968, 19.993], [-4.607, 1.918, 20.015], [-7.342, 2.742, 19.954]]}, "structure_relaxed_in_r2scan": {"lattice_angstrom": [[-1.519, 6.128, 0.0], [-9.115, 0.0, 0.0], [3.945, -2.385, 36.978]], "species": ["Ga", "Ga", "Ga", "Ga", "Ga", "Ga", "Ga", "Ni", "Ni", "Ni", "Ni", "Ni", "Ni", "Ni", "Ga", "Ga", "Ga", "Ga", "Ga", "Ga", "Ga", "O", "O", "O", "Ga", "Ga", "Ga", "O", "O", "O", "Ga", "Ga", "Ga", "O", "O", "O", "O", "O", "O", "Ga", "Ga", "Ga", "O", "O", "O", "Ga", "Ga", "Ga", "O", "O", "O", "O", "O", "O", "Ga", "Ga", "Ga", "O", "O", "O", "Ga", "Ga", "Ga", "O", "O", "O", "O", "O", "O", "Ga", "Ga", "Ga", "O", "O", "O", "Ga", "Ga", "Ga", "O", "O", "O", "O", "O", "O", "Ga", "Ga", "Ga", "O", "O", "O", "Ga", "Ga", "Ga", "O", "O", "O", "O", "O", "O", "Ga", "Ga", "Ga", "O", "O", "O", "Ga", "Ga", "Ga", "O", "O", "O", "O", "O", "O", "Ga", "Ga", "Ga", "O", "O", "O", "Ga", "Ga", "Ga", "O", "O", "O", "O", "O", "O", "Ga", "Ga", "Ga", "O", "O", "O", "Ga", "Ga", "Ga", "O", "O", "O", "Ga", "Ga", "Ga", "Ga", "Ga", "Ga", "Ga", "Ni", "Ni", "Ni", "Ni", "Ni", "Ni", "Ni", "Ga", "Ga", "Ga", "Ga", "Ga", "Ga", "Ga", "Ni", "Ni", "Ni", "Ni", "Ni", "Ni", "Ni", "Ga", "Ga", "Ga", "Ga", "Ga", "Ga", "Ga", "Ni", "Ni", "Ni", "Ni", "Ni", "Ni", "Ni"], "cartesian_positions_angstrom": [[-4.444, 1.52, -15.558], [-9.676, 6.137, -15.468], [-1.706, 0.763, -15.498], [-6.729, 5.101, -15.529], [-3.807, 4.143, -15.491], [-7.512, 2.585, -15.492], [-1.163, 3.363, -15.457], [-5.572, 3.223, -14.196], [-8.627, 4.438, -14.075], [-4.905, 5.831, -14.036], [-6.237, 0.75, -14.019], [-2.216, 5.172, -13.947], [-2.813, 2.351, -13.888], [-9.234, 1.736, -13.842], [-7.404, 2.658, -12.674], [-1.179, 3.506, -12.502], [-3.995, 4.113, -12.508], [-9.49, 6.141, -12.505], [-4.53, 1.477, -12.515], [-1.723, 0.669, -12.449], [-6.68, 5.072, -12.556], [-4.668, 0.234, -10.935], [-7.669, 0.093, -10.666], [-1.564, 0.252, -10.645], [-7.544, 3.322, -10.187], [-4.485, 3.44, -10.186], [-1.462, 3.35, -10.121], [-5.989, 2.362, -9.839], [-3.025, 2.369, -9.753], [-9.048, 2.36, -9.686], [-6.103, 0.463, -9.548], [-9.13, 0.462, -9.459], [-3.035, 0.5, -9.438], [-7.561, 4.707, -8.894], [-4.575, 4.741, -8.827], [-1.539, 4.697, -8.79], [-4.566, 0.625, -8.149], [-7.57, 0.611, -8.1], [-1.516, 0.629, -8.06], [-6.079, 4.853, -7.436], [-9.116, 4.863, -7.415], [-3.036, 4.866, -7.391], [-6.081, 2.947, -7.108], [-3.048, 2.96, -7.064], [-9.111, 2.968, -7.049], [-4.565, 1.956, -6.812], [-7.598, 1.956, -6.799], [-1.52, 1.981, -6.777], [-1.514, 5.226, -6.248], [-7.587, 5.207, -6.273], [-4.57, 5.216, -6.26], [-7.594, 1.491, -5.026], [-4.561, 1.492, -5.036], [-1.52, 1.49, -5.017], [-1.519, 4.751, -4.484], [-7.596, 4.751, -4.484], [-4.557, 4.751, -4.484], [-9.115, 3.757, -4.196], [-6.076, 3.757, -4.196], [-3.038, 3.757, -4.196], [-9.115, 1.848, -3.866], [-6.076, 1.848, -3.866], [-3.038, 1.848, -3.866], [-1.519, 6.085, -3.178], [-7.596, 6.085, -3.178], [-4.557, 6.085, -3.178], [-7.596, 2.013, -2.462], [-4.557, 2.013, -2.462], [-1.519, 2.013, -2.462], [-7.596, 0.123, -1.775], [-4.557, 0.123, -1.775], [-1.519, 0.123, -1.775], [-9.115, 4.341, -1.445], [-6.076, 4.341, -1.445], [-3.038, 4.341, -1.445], [-7.596, 3.348, -1.156], [-4.557, 3.348, -1.156], [-1.519, 3.348, -1.156], [-9.115, 0.476, -0.616], [-6.076, 0.476, -0.616], [-3.038, 0.476, -0.616], [-7.596, 2.88, 0.616], [-4.557, 2.88, 0.616], [-1.519, 2.88, 0.616], [-9.115, 0.008, 1.156], [-6.076, 0.008, 1.156], [-3.038, 0.008, 1.156], [-9.115, 5.143, 1.445], [-6.076, 5.143, 1.445], [-3.038, 5.143, 1.445], [-9.115, 3.233, 1.775], [-6.076, 3.233, 1.775], [-3.038, 3.233, 1.775], [-9.115, 1.343, 2.462], [-6.076, 1.343, 2.462], [-3.038, 1.343, 2.462], [-7.596, 3.399, 3.178], [-4.557, 3.399, 3.178], [-1.519, 3.399, 3.178], [-7.596, 1.509, 3.866], [-4.557, 1.509, 3.866], [-1.519, 1.509, 3.866], [-9.115, 5.727, 4.196], [-6.076, 5.727, 4.196], [-3.038, 5.727, 4.196], [-7.596, 4.734, 4.484], [-4.557, 4.734, 4.484], [-1.519, 4.734, 4.484], [-9.111, 1.86, 5.028], [-6.078, 1.855, 5.03], [-3.039, 1.861, 5.018], [-7.598, 4.271, 6.267], [-4.568, 4.248, 6.247], [-1.513, 4.253, 6.253], [-3.038, 1.368, 6.78], [-9.112, 1.378, 6.798], [-6.078, 1.382, 6.804], [-1.516, 0.376, 7.042], [-4.56, 0.382, 7.072], [-7.594, 0.391, 7.108], [-3.044, 4.601, 7.396], [-6.077, 4.609, 7.42], [-9.115, 4.608, 7.425], [-3.057, 2.712, 8.07], [-6.101, 2.724, 8.11], [-9.106, 2.711, 8.114], [-4.551, 4.774, 8.795], [-1.505, 4.734, 8.814], [-7.63, 4.75, 8.879], [-1.505, 2.844, 9.448], [-4.555, 2.874, 9.474], [-7.574, 2.866, 9.531], [-1.553, 0.961, 9.709], [-4.664, 0.971, 9.761], [-7.66, 0.97, 9.87], [-4.624, 6.123, 10.117], [-1.599, 6.045, 10.161], [-7.668, 6.084, 10.22], [-3.003, 3.113, 10.636], [-6.013, 3.279, 10.686], [-9.08, 3.062, 10.802], [-9.134, 2.065, 12.451], [-2.81, 2.806, 12.447], [-2.044, 5.492, 12.503], [-5.686, 3.486, 12.524], [-8.447, 4.677, 12.556], [-3.322, -0.051, 12.514], [-6.261, 0.948, 12.809], [-1.682, 1.13, 13.859], [-4.336, 1.709, 13.892], [-1.112, 3.797, 13.997], [-3.807, 4.407, 13.969], [-7.524, 2.886, 14.017], [-8.141, 0.381, 14.179], [-6.491, 5.217, 14.13], [-3.31, 0.116, 15.491], [-6.159, 0.93, 15.526], [-2.22, 5.471, 15.491], [-8.47, 4.598, 15.531], [-2.773, 2.723, 15.511], [-5.487, 3.47, 15.465], [-9.233, 2.007, 15.574], [-1.164, 3.748, 16.981], [-3.84, 4.471, 16.936], [-6.522, 5.246, 16.924], [-8.101, 0.207, 16.968], [-1.754, 1.055, 17.142], [-4.445, 1.802, 17.048], [-7.302, 2.717, 16.838], [-9.039, 1.894, 18.476], [-2.814, 2.78, 18.592], [-5.602, 3.61, 18.484], [-8.408, 4.478, 18.398], [-2.167, 5.356, 18.541], [-3.439, 0.118, 18.55], [-6.26, 1.001, 18.426], [-0.921, 3.504, 20.031], [-3.956, 4.573, 20.134], [-6.745, 5.412, 19.901], [-7.914, 0.05, 19.896], [-1.638, 0.949, 20.026], [-4.689, 1.992, 20.072], [-7.352, 2.74, 20.046]]}}, {"contact_face": "(110)", "contact_strains_percent": [5.6, 0.4], "area_angstrom2": 74.5, "formula": "Ga106Ni40O96", "electron_barrier_eV": 1.22, "hole_barrier_eV": 2.97, "interface_energy_J_per_m2": 1.29, "rough_electron_barriers_at_the_semiconductors_upper_and_lower_faces_from_the_field_in_its_middle_eV": [1.08, 1.36], "k_mesh": [4, 2, 1], "largest_force_eV_per_angstrom": 0.096, "relaxation_settled": true, "thickest_mixed_layer_angstrom": 0.0, "contact_atoms": 82, "contact_atoms_over_3.6_angstrom_from_the_semiconductors": 60, "structure_from_the_learned_potential": {"lattice_angstrom": [[-6.077, 0.0, 0.0], [0.0, -12.256, 0.0], [-3.028, -2.711, 36.732]], "species": ["Ga", "Ga", "Ni", "Ni", "Ga", "Ga", "Ni", "Ni", "Ga", "Ga", "Ni", "Ni", "Ni", "Ni", "Ni", "Ni", "Ga", "Ga", "Ga", "Ga", "Ga", "Ga", "O", "O", "O", "O", "Ga", "Ga", "Ga", "Ga", "O", "O", "O", "O", "Ga", "Ga", "Ga", "Ga", "O", "O", "O", "O", "O", "O", "O", "O", "Ga", "Ga", "Ga", "Ga", "O", "O", "O", "O", "Ga", "Ga", "Ga", "Ga", "O", "O", "O", "O", "O", "O", "O", "O", "Ga", "Ga", "Ga", "Ga", "O", "O", "O", "O", "Ga", "Ga", "Ga", "Ga", "O", "O", "O", "O", "O", "O", "O", "O", "Ga", "Ga", "Ga", "Ga", "O", "O", "O", "O", "Ga", "Ga", "Ga", "Ga", "O", "O", "O", "O", "O", "O", "O", "O", "Ga", "Ga", "Ga", "Ga", "O", "O", "O", "O", "Ga", "Ga", "Ga", "Ga", "O", "O", "O", "O", "O", "O", "O", "O", "Ga", "Ga", "Ga", "Ga", "O", "O", "O", "O", "Ga", "Ga", "Ga", "Ga", "O", "O", "O", "O", "O", "O", "O", "O", "Ga", "Ga", "Ga", "Ga", "O", "O", "O", "O", "Ga", "Ga", "Ga", "Ga", "O", "O", "O", "O", "O", "O", "O", "O", "Ga", "Ga", "Ga", "Ga", "O", "O", "O", "O", "Ga", "Ga", "Ga", "Ga", "O", "O", "O", "O", "Ga", "Ga", "Ga", "Ga", "Ga", "Ga", "Ni", "Ni", "Ni", "Ni", "Ni", "Ni", "Ni", "Ni", "Ga", "Ga", "Ga", "Ga", "Ni", "Ni", "Ni", "Ni", "Ga", "Ga", "Ni", "Ga", "Ni", "Ga", "Ni", "Ga", "Ni", "Ga", "Ni", "Ga", "Ni", "Ga", "Ni", "Ga", "Ni", "Ga", "Ni", "Ga", "Ni", "Ga", "Ni", "Ga", "Ni", "Ga", "Ni", "Ga", "Ni", "Ga", "Ni", "Ga", "Ni", "Ga", "Ni", "Ga", "Ni", "Ga"], "cartesian_positions_angstrom": [[-1.523, -2.143, -14.575], [-4.561, -2.143, -14.575], [-6.084, -4.18, -14.51], [-3.046, -4.18, -14.51], [-1.525, -6.209, -14.413], [-4.563, -6.209, -14.413], [-6.084, -8.275, -14.351], [-3.046, -8.275, -14.351], [-1.523, -10.289, -14.2], [-4.561, -10.289, -14.2], [-3.045, -12.278, -14.265], [-6.083, -12.278, -14.265], [-6.081, -2.235, -12.7], [-3.043, -2.235, -12.7], [-3.044, -5.967, -12.55], [-6.082, -5.967, -12.55], [-4.565, -8.055, -12.399], [-1.527, -8.055, -12.399], [-4.563, -0.39, -12.334], [-1.524, -0.39, -12.334], [-1.525, -4.081, -12.317], [-4.563, -4.081, -12.317], [-3.039, -6.091, -10.656], [-6.077, -6.091, -10.656], [-4.56, -11.985, -10.638], [-1.521, -11.986, -10.638], [-3.038, -2.61, -10.335], [-6.076, -2.61, -10.335], [-1.518, -8.879, -10.123], [-4.556, -8.879, -10.123], [-4.558, -3.787, -10.141], [-1.519, -3.787, -10.141], [-3.038, -9.865, -9.762], [-6.076, -9.865, -9.762], [-1.52, -5.719, -9.511], [-4.558, -5.719, -9.511], [-0.002, -11.746, -9.456], [-3.04, -11.746, -9.456], [-0.002, -1.437, -8.888], [-3.04, -1.437, -8.889], [-1.52, -7.579, -8.762], [-4.558, -7.579, -8.762], [-0.0, -5.49, -8.14], [-3.039, -5.49, -8.14], [-1.52, -11.65, -8.075], [-4.558, -11.65, -8.075], [-1.521, -1.298, -7.431], [-4.559, -1.298, -7.431], [-6.077, -7.404, -7.398], [-3.039, -7.404, -7.398], [-1.52, -3.208, -7.211], [-4.558, -3.208, -7.211], [-0.001, -9.314, -7.044], [-3.039, -9.314, -7.044], [-0.001, -4.174, -6.817], [-3.039, -4.174, -6.817], [-1.52, -10.304, -6.77], [-4.558, -10.304, -6.77], [-4.558, -7.006, -6.249], [-3.04, -0.964, -6.283], [-1.519, -7.007, -6.249], [-0.001, -0.964, -6.284], [-4.558, -10.806, -5.016], [-3.039, -4.617, -5.044], [-1.519, -10.806, -5.016], [-0.0, -4.616, -5.044], [-4.557, -7.505, -4.484], [-3.038, -1.377, -4.484], [-1.519, -7.505, -4.484], [0.0, -1.377, -4.484], [-4.557, -2.371, -4.196], [-3.038, -8.498, -4.196], [-1.519, -2.371, -4.196], [0.0, -8.498, -4.196], [-4.557, -4.28, -3.866], [-3.038, -10.408, -3.866], [-1.519, -4.28, -3.866], [0.0, -10.408, -3.866], [-4.557, -6.171, -3.178], [-3.038, -0.043, -3.178], [-1.519, -6.171, -3.178], [0.0, -0.043, -3.178], [-4.557, -10.242, -2.462], [-3.038, -4.115, -2.462], [-1.519, -10.242, -2.462], [0.0, -4.115, -2.462], [-4.557, -12.133, -1.775], [-3.038, -6.005, -1.775], [-1.519, -12.133, -1.775], [0.0, -6.005, -1.775], [-4.557, -1.787, -1.445], [-3.038, -7.915, -1.445], [-1.519, -1.787, -1.445], [0.0, -7.915, -1.445], [-4.557, -8.908, -1.156], [-3.038, -2.78, -1.156], [-1.519, -8.908, -1.156], [0.0, -2.78, -1.156], [-4.557, -5.652, -0.616], [-3.038, -11.78, -0.616], [-1.519, -5.652, -0.616], [0.0, -11.78, -0.616], [-4.557, -9.376, 0.616], [-3.038, -3.248, 0.616], [-1.519, -9.376, 0.616], [0.0, -3.248, 0.616], [-4.557, -6.119, 1.156], [-3.038, -12.247, 1.156], [-1.519, -6.119, 1.156], [0.0, -12.247, 1.156], [-4.557, -0.985, 1.445], [-3.038, -7.113, 1.445], [-1.519, -0.985, 1.445], [0.0, -7.113, 1.445], [-4.557, -2.894, 1.775], [-3.038, -9.022, 1.775], [-1.519, -2.894, 1.775], [0.0, -9.022, 1.775], [-4.557, -4.785, 2.462], [-3.038, -10.913, 2.462], [-1.519, -4.785, 2.462], [0.0, -10.913, 2.462], [-4.557, -8.857, 3.178], [-3.038, -2.729, 3.178], [-1.519, -8.857, 3.178], [0.0, -2.729, 3.178], [-4.557, -10.747, 3.866], [-3.038, -4.619, 3.866], [-1.519, -10.747, 3.866], [0.0, -4.619, 3.866], [-4.557, -0.401, 4.196], [-3.038, -6.529, 4.196], [-1.519, -0.401, 4.196], [0.0, -6.529, 4.196], [-4.557, -7.522, 4.484], [-3.038, -1.394, 4.484], [-1.519, -7.522, 4.484], [0.0, -1.394, 4.484], [-4.557, -4.246, 5.024], [-3.038, -10.388, 5.04], [-1.519, -4.246, 5.024], [0.0, -10.388, 5.04], [-4.558, -7.985, 6.27], [-3.038, -1.821, 6.273], [-1.519, -7.985, 6.27], [0.0, -1.821, 6.273], [-4.556, -4.744, 6.772], [-1.518, -4.744, 6.771], [0.002, -10.837, 6.81], [-3.037, -10.837, 6.81], [-6.075, -5.708, 7.133], [-3.037, -5.708, 7.133], [-1.518, -11.806, 7.178], [-4.556, -11.806, 7.178], [-4.557, -1.458, 7.414], [-1.519, -1.457, 7.413], [-3.038, -7.628, 7.429], [-0.0, -7.628, 7.43], [-4.557, -3.396, 8.062], [-1.519, -3.395, 8.062], [0.0, -9.53, 8.146], [-3.038, -9.53, 8.146], [-0.001, -1.318, 8.828], [-3.039, -1.318, 8.827], [-4.557, -7.443, 8.818], [-1.52, -7.443, 8.818], [-3.038, -3.255, 9.41], [0.0, -3.255, 9.41], [-4.559, -9.35, 9.542], [-1.52, -9.35, 9.543], [-3.036, -5.126, 9.966], [-6.074, -5.126, 9.966], [-1.52, -11.291, 10.139], [-4.558, -11.291, 10.139], [-4.554, -6.181, 10.195], [-1.516, -6.181, 10.195], [0.0, -0.215, 10.333], [-3.038, -0.215, 10.333], [-4.557, -2.913, 10.549], [-1.519, -2.913, 10.549], [-3.039, -8.989, 10.672], [-0.001, -8.99, 10.673], [-1.517, -11.115, 12.34], [-4.555, -11.115, 12.34], [-4.552, -2.71, 12.363], [-1.513, -2.71, 12.363], [-1.52, -7.108, 12.494], [-4.558, -7.109, 12.494], [-3.041, -9.187, 12.56], [-0.003, -9.187, 12.561], [-3.036, -5.083, 12.496], [-6.074, -5.083, 12.496], [-6.075, -0.726, 12.683], [-3.037, -0.726, 12.683], [-3.034, -2.892, 14.29], [-6.072, -2.892, 14.29], [-1.516, -4.929, 14.328], [-4.554, -4.929, 14.329], [-1.517, -9.023, 14.442], [-4.556, -9.023, 14.442], [-6.074, -11.017, 14.513], [-3.036, -11.017, 14.513], [-3.037, -6.991, 14.442], [-6.076, -6.991, 14.442], [-1.515, -0.807, 14.556], [-4.553, -0.807, 14.556], [-3.035, -4.858, 16.301], [-4.554, -6.926, 16.374], [-3.035, -0.791, 16.507], [-4.552, -2.843, 16.357], [-3.036, -8.983, 16.416], [-4.554, -11.015, 16.48], [-6.073, -4.859, 16.301], [-1.516, -6.926, 16.374], [-6.073, -0.791, 16.507], [-1.514, -2.843, 16.357], [-6.074, -8.983, 16.416], [-1.515, -11.015, 16.48], [-3.035, -2.825, 18.37], [-4.552, -4.857, 18.286], [-3.035, -10.994, 18.451], [-4.552, -0.791, 18.472], [-3.035, -6.915, 18.318], [-4.553, -8.961, 18.381], [-6.073, -2.825, 18.37], [-1.514, -4.857, 18.287], [-6.074, -10.994, 18.451], [-1.514, -0.791, 18.472], [-6.074, -6.915, 18.318], [-1.515, -8.961, 18.381], [-3.033, -0.787, 20.464], [-4.552, -2.791, 20.396], [-3.036, -8.938, 20.346], [-4.553, -11.002, 20.415], [-3.034, -4.853, 20.233], [-4.553, -6.907, 20.272], [-6.072, -0.787, 20.464], [-1.513, -2.791, 20.396], [-6.074, -8.938, 20.346], [-1.515, -11.002, 20.415], [-6.072, -4.853, 20.233], [-1.514, -6.907, 20.272]]}, "structure_relaxed_in_r2scan": {"lattice_angstrom": [[-6.077, 0.0, 0.0], [0.0, -12.256, 0.0], [-3.034, -2.856, 36.663]], "species": ["Ga", "Ga", "Ni", "Ni", "Ga", "Ga", "Ni", "Ni", "Ga", "Ga", "Ni", "Ni", "Ni", "Ni", "Ni", "Ni", "Ga", "Ga", "Ga", "Ga", "Ga", "Ga", "O", "O", "O", "O", "Ga", "Ga", "Ga", "Ga", "O", "O", "O", "O", "Ga", "Ga", "Ga", "Ga", "O", "O", "O", "O", "O", "O", "O", "O", "Ga", "Ga", "Ga", "Ga", "O", "O", "O", "O", "Ga", "Ga", "Ga", "Ga", "O", "O", "O", "O", "O", "O", "O", "O", "Ga", "Ga", "Ga", "Ga", "O", "O", "O", "O", "Ga", "Ga", "Ga", "Ga", "O", "O", "O", "O", "O", "O", "O", "O", "Ga", "Ga", "Ga", "Ga", "O", "O", "O", "O", "Ga", "Ga", "Ga", "Ga", "O", "O", "O", "O", "O", "O", "O", "O", "Ga", "Ga", "Ga", "Ga", "O", "O", "O", "O", "Ga", "Ga", "Ga", "Ga", "O", "O", "O", "O", "O", "O", "O", "O", "Ga", "Ga", "Ga", "Ga", "O", "O", "O", "O", "Ga", "Ga", "Ga", "Ga", "O", "O", "O", "O", "O", "O", "O", "O", "Ga", "Ga", "Ga", "Ga", "O", "O", "O", "O", "Ga", "Ga", "Ga", "Ga", "O", "O", "O", "O", "O", "O", "O", "O", "Ga", "Ga", "Ga", "Ga", "O", "O", "O", "O", "Ga", "Ga", "Ga", "Ga", "O", "O", "O", "O", "Ga", "Ga", "Ga", "Ga", "Ga", "Ga", "Ni", "Ni", "Ni", "Ni", "Ni", "Ni", "Ni", "Ni", "Ga", "Ga", "Ga", "Ga", "Ni", "Ni", "Ni", "Ni", "Ga", "Ga", "Ni", "Ga", "Ni", "Ga", "Ni", "Ga", "Ni", "Ga", "Ni", "Ga", "Ni", "Ga", "Ni", "Ga", "Ni", "Ga", "Ni", "Ga", "Ni", "Ga", "Ni", "Ga", "Ni", "Ga", "Ni", "Ga", "Ni", "Ga", "Ni", "Ga", "Ni", "Ga", "Ni", "Ga", "Ni", "Ga"], "cartesian_positions_angstrom": [[-1.521, -2.1, -14.524], [-4.56, -2.1, -14.524], [-6.079, -4.169, -14.474], [-3.04, -4.169, -14.474], [-1.521, -6.188, -14.389], [-4.56, -6.188, -14.389], [-6.079, -8.258, -14.339], [-3.04, -8.258, -14.339], [-1.521, -10.261, -14.202], [-4.56, -10.261, -14.202], [-3.04, -12.242, -14.239], [-6.079, -12.242, -14.239], [-6.078, -2.221, -12.686], [-3.04, -2.221, -12.686], [-3.04, -5.995, -12.528], [-6.078, -5.995, -12.528], [-4.56, -8.074, -12.409], [-1.521, -8.074, -12.409], [-4.559, -0.367, -12.334], [-1.521, -0.367, -12.334], [-1.521, -4.073, -12.334], [-4.559, -4.073, -12.334], [-3.04, -6.095, -10.638], [-6.078, -6.095, -10.638], [-4.559, -11.976, -10.632], [-1.52, -11.976, -10.632], [-3.04, -2.621, -10.334], [-6.078, -2.621, -10.334], [-1.521, -8.878, -10.148], [-4.559, -8.878, -10.148], [-4.559, -3.801, -10.143], [-1.521, -3.801, -10.143], [-3.04, -9.856, -9.726], [-6.078, -9.856, -9.726], [-1.52, -5.726, -9.51], [-4.559, -5.726, -9.51], [-0.001, -11.734, -9.46], [-3.039, -11.734, -9.46], [-0.0, -1.437, -8.872], [-3.04, -1.437, -8.872], [-1.52, -7.58, -8.749], [-4.558, -7.58, -8.749], [-0.001, -5.487, -8.129], [-3.039, -5.487, -8.129], [-1.52, -11.648, -8.063], [-4.558, -11.649, -8.063], [-1.52, -1.29, -7.441], [-4.558, -1.29, -7.44], [-6.077, -7.4, -7.41], [-3.039, -7.4, -7.409], [-1.52, -3.201, -7.185], [-4.558, -3.201, -7.185], [-0.0, -9.303, -7.013], [-3.039, -9.303, -7.013], [-0.001, -4.171, -6.818], [-3.039, -4.171, -6.818], [-1.52, -10.296, -6.776], [-4.558, -10.296, -6.777], [-4.558, -7.004, -6.24], [-3.039, -0.967, -6.274], [-1.52, -7.004, -6.24], [-0.001, -0.967, -6.274], [-4.558, -10.789, -5.008], [-3.038, -4.604, -5.034], [-1.519, -10.789, -5.008], [-0.0, -4.604, -5.034], [-4.557, -7.505, -4.484], [-3.038, -1.377, -4.484], [-1.519, -7.505, -4.484], [0.0, -1.377, -4.484], [-4.557, -2.371, -4.196], [-3.038, -8.498, -4.196], [-1.519, -2.371, -4.196], [0.0, -8.498, -4.196], [-4.557, -4.28, -3.866], [-3.038, -10.408, -3.866], [-1.519, -4.28, -3.866], [0.0, -10.408, -3.866], [-4.557, -6.171, -3.178], [-3.038, -0.043, -3.178], [-1.519, -6.171, -3.178], [0.0, -0.043, -3.178], [-4.557, -10.242, -2.462], [-3.038, -4.115, -2.462], [-1.519, -10.242, -2.462], [0.0, -4.115, -2.462], [-4.557, -12.133, -1.775], [-3.038, -6.005, -1.775], [-1.519, -12.133, -1.775], [0.0, -6.005, -1.775], [-4.557, -1.787, -1.445], [-3.038, -7.915, -1.445], [-1.519, -1.787, -1.445], [0.0, -7.915, -1.445], [-4.557, -8.908, -1.156], [-3.038, -2.78, -1.156], [-1.519, -8.908, -1.156], [0.0, -2.78, -1.156], [-4.557, -5.652, -0.616], [-3.038, -11.78, -0.616], [-1.519, -5.652, -0.616], [0.0, -11.78, -0.616], [-4.557, -9.376, 0.616], [-3.038, -3.248, 0.616], [-1.519, -9.376, 0.616], [0.0, -3.248, 0.616], [-4.557, -6.119, 1.156], [-3.038, -12.247, 1.156], [-1.519, -6.119, 1.156], [0.0, -12.247, 1.156], [-4.557, -0.985, 1.445], [-3.038, -7.113, 1.445], [-1.519, -0.985, 1.445], [0.0, -7.113, 1.445], [-4.557, -2.894, 1.775], [-3.038, -9.022, 1.775], [-1.519, -2.894, 1.775], [0.0, -9.022, 1.775], [-4.557, -4.785, 2.462], [-3.038, -10.913, 2.462], [-1.519, -4.785, 2.462], [0.0, -10.913, 2.462], [-4.557, -8.857, 3.178], [-3.038, -2.729, 3.178], [-1.519, -8.857, 3.178], [0.0, -2.729, 3.178], [-4.557, -10.747, 3.866], [-3.038, -4.619, 3.866], [-1.519, -10.747, 3.866], [0.0, -4.619, 3.866], [-4.557, -0.401, 4.196], [-3.038, -6.529, 4.196], [-1.519, -0.401, 4.196], [0.0, -6.529, 4.196], [-4.557, -7.522, 4.484], [-3.038, -1.394, 4.484], [-1.519, -7.522, 4.484], [0.0, -1.394, 4.484], [-4.557, -4.26, 5.015], [-3.038, -10.404, 5.03], [-1.519, -4.26, 5.015], [0.0, -10.404, 5.03], [-4.557, -7.993, 6.257], [-3.038, -1.816, 6.265], [-1.519, -7.993, 6.257], [0.0, -1.816, 6.265], [-4.557, -4.744, 6.778], [-1.519, -4.744, 6.778], [0.0, -10.84, 6.814], [-3.038, -10.84, 6.814], [-6.076, -5.717, 7.097], [-3.038, -5.717, 7.097], [-1.519, -11.811, 7.155], [-4.557, -11.811, 7.155], [-4.557, -1.464, 7.425], [-1.519, -1.464, 7.425], [-3.038, -7.634, 7.436], [0.001, -7.633, 7.436], [-4.557, -3.391, 8.053], [-1.518, -3.391, 8.053], [0.001, -9.534, 8.137], [-3.038, -9.533, 8.137], [0.001, -1.31, 8.817], [-3.037, -1.31, 8.817], [-4.556, -7.443, 8.794], [-1.518, -7.443, 8.794], [-3.037, -3.252, 9.424], [0.001, -3.252, 9.424], [-4.556, -9.342, 9.545], [-1.518, -9.342, 9.545], [-3.037, -5.122, 9.927], [-6.075, -5.122, 9.927], [-1.518, -11.27, 10.138], [-4.556, -11.27, 10.138], [-4.556, -6.178, 10.201], [-1.518, -6.178, 10.201], [0.001, -0.191, 10.338], [-3.037, -0.19, 10.338], [-4.556, -2.893, 10.546], [-1.518, -2.893, 10.546], [-3.037, -8.974, 10.658], [0.001, -8.974, 10.658], [-1.517, -11.105, 12.386], [-4.556, -11.105, 12.386], [-4.556, -2.771, 12.381], [-1.517, -2.771, 12.381], [-1.517, -7.037, 12.505], [-4.556, -7.037, 12.505], [-3.036, -9.145, 12.545], [0.002, -9.145, 12.545], [-3.037, -4.959, 12.594], [-6.074, -4.959, 12.594], [-6.075, -0.737, 12.686], [-3.036, -0.737, 12.686], [-3.036, -2.881, 14.301], [-6.075, -2.881, 14.301], [-1.517, -4.934, 14.41], [-4.555, -4.934, 14.411], [-1.517, -9.013, 14.428], [-4.555, -9.012, 14.428], [-6.074, -11.006, 14.501], [-3.036, -11.006, 14.502], [-3.036, -7.017, 14.442], [-6.075, -7.017, 14.442], [-1.517, -0.812, 14.545], [-4.556, -0.812, 14.545], [-3.036, -4.817, 16.334], [-4.555, -6.929, 16.362], [-3.036, -0.766, 16.466], [-4.555, -2.824, 16.377], [-3.036, -8.996, 16.362], [-4.555, -11.017, 16.47], [-6.075, -4.817, 16.334], [-1.517, -6.929, 16.362], [-6.074, -0.766, 16.466], [-1.517, -2.824, 16.377], [-6.074, -8.996, 16.362], [-1.517, -11.017, 16.47], [-3.036, -2.832, 18.367], [-4.555, -4.892, 18.316], [-3.036, -10.962, 18.438], [-4.555, -0.8, 18.432], [-3.036, -6.98, 18.276], [-4.555, -8.982, 18.357], [-6.074, -2.832, 18.367], [-1.517, -4.892, 18.316], [-6.074, -10.962, 18.439], [-1.517, -0.8, 18.432], [-6.074, -6.98, 18.276], [-1.517, -8.982, 18.357], [-3.036, -0.894, 20.439], [-4.555, -2.878, 20.365], [-3.036, -9.001, 20.348], [-4.555, -11.085, 20.376], [-3.036, -4.917, 20.268], [-4.555, -6.962, 20.232], [-6.074, -0.894, 20.439], [-1.517, -2.878, 20.365], [-6.074, -9.001, 20.348], [-1.517, -11.085, 20.377], [-6.074, -4.917, 20.268], [-1.517, -6.962, 20.232]]}}], "notes_on_the_results": {"notes": ["the search could add or remove atoms at the chemical potentials given, as if from a reservoir, and the interface energy includes what that gained; had the two crystals been their only source, with pure elements left over, the same cells would give 1.50 J/m², or less if those elements reacted in turn", "the valence edge is the highest level on the k-mesh, without spin–orbit coupling, so the gap and the hole barrier may be a little over this method's converged values"]}, "run_times": ["structure search with the learned potential PET-MAD, 4 runs (183 to 242 atoms): 768 to 1,560 s each on 16 vCPUs (AMD EPYC, Intel Xeon).", "r²SCAN relaxation, 4 runs (183 to 242 atoms): 404 to 1,182 s each on 16 vCPUs (AMD EPYC, Intel Xeon).", "r²SCAN single point (241 atoms): 1,602 s on 16 vCPUs (Intel Xeon).", "r²SCAN single point, 3 runs (183 to 242 atoms): 240 to 378 s each on 16 vCPUs (AMD EPYC, Intel Xeon)."]}